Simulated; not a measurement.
{"formula": "Be2Ge2AsP3", "space_group": "C2", "property": "point defect", "of": {"defect": "O on P's site", "site": ["P", "2b", 0, 0.7838, 0.5]}, "method": {"name": "HSE06 supercell at one k-point, with the atoms held where r²SCAN left them after a search in PBEsol, and corrected for its size", "program": "VASP 6.6.1, with our DFT code for the band gap and the permittivities, and pydefect 0.10.1 for the correction", "known_error": "Twenty donors' levels were 0.13 eV from measured ones on average, but the eight deeper than 0.1 eV were 0.3 off and the worst 1.2."}, "notes": ["Only the nearest neighbours are listed, so longer bonds may be left out."], "values": {"host_band_gap_eV": 1.48, "stable_charges": [1, 0, -1], "transition_levels": [{"charges": "+1/0", "above_valence_band_eV": 0.26, "below_conduction_band_eV": 1.23}, {"charges": "0/-1", "above_valence_band_eV": 0.88, "below_conduction_band_eV": 0.61}]}, "structure": {"cell": {"a": 11.739, "b": 5.235, "c": 5.241, "beta": 116.47}, "sites": [["Be", "4c", 0.1283, 0, 0.87], ["Ge", "4c", 0.1265, 0.513, 0.3815], ["As", "2a", 0, 0.2265, 0], ["P", "2b", 0, 0.7838, 0.5], ["P", "4c", 0.2499, 0.2571, 0.7739]], "relaxed_in": "r²SCAN", "starting_structure": "a calculated one from the Open Quantum Materials Database"}, "ground_state": {"method": "r²SCAN", "program": "our DFT code", "energy_above_hull_meV_per_atom": 4, "magnetic_order": "none"}, "notes_on_the_results": {"notes": ["Charges from +1 to −3 were calculated, in a supercell of 48 atoms whose images lie 9.8 Å apart. There, at one mean-value k-point, away from Γ, VASP relaxed 17 defect structures with PBEsol, and then, with r²SCAN, the best at each charge that the defect held. A relaxation stops, often at its first step in the second functional, once it is predicted to gain under 4 meV more in the first or 8 meV in the second, and that gain is counted. One that runs out of steps may have up to 50 meV left. The size correction (after Kumagai and Oba) uses a static permittivity of 11.0 to 11.3 by axis. Of two sites it is on the one that is lowest at a charge of +1, by 0.17 eV in PBEsol. Its other charges were started only there, and on another site its levels may differ.", "VASP then ran HSE06 on four of the defect's structures and on the perfect cell, with the atoms held. Those are the states that were stable in r²SCAN or might become so, and the hybrid hasn't tested any other charge. The valence-band top is the perfect cell's highest level, moved by r²SCAN's step from its k-point to the true top, and the gap of 1.5 eV is HSE06's by our DFT code.", "As the Fermi level rises through the gap, the defect's charge goes from +1 to 0, then −1. (+1/0) lies 0.26 eV above the valence-band top and 1.23 eV below the conduction-band bottom. (0/−1) lies 0.88 eV above the valence-band top and 0.61 eV below the conduction-band bottom.", "Counting from the valence-band top, the study from r²SCAN's energies, in the same gap, has (+1/0) at 0.23 eV; (0/−1) at 0.87 eV.", "At a charge of +1, it has 2 Be at 1.75 Å and 2 Ge at 2.23 Å, where P had 2 Be at 2.17 Å and 2 Ge at 2.33 Å. At a charge of 0, with one unpaired electron and 49% of the atoms' spin on one Ge, it has 2 Be at 1.67 Å and 1 Ge at 1.92 Å, where P had 2 Be at 2.17 Å and 2 Ge at 2.33 Å (of which 1 Ge is now 2.97 Å away), and lies 0.6 Å off the site. At a charge of −1, it has 2 Be at 1.64 to 1.66 Å and 1 Ge at 1.94 Å, where P had 2 Be at 2.17 Å and 2 Ge at 2.33 Å (of which 1 Ge is now 2.91 Å away), and lies 0.8 Å off the site.", "The remaining notes are on the crystal's structure and ground state.", "At its size, the gap in r²SCAN is typically 20 to 40% too narrow, by our tests, and can be under half the real one."]}, "run_times": {"this_property": ["Our DFT code, r²SCAN single point, 2 runs (8 atoms): 6 s (72 k-points) and 11 s (245 k-points) on 4 vCPUs (AMD EPYC).", "Our DFT code, HSE06 single point with band energies (8 atoms, 5×5×5 k-mesh, bands at 3 k-points): 60 s on 16 vCPUs (AMD EPYC).", "Our DFT code, r²SCAN single point with band energies (8 atoms, 128 k-points, bands at 4 k-points): 6 s on 4 vCPUs (AMD EPYC 9R45).", "Our DFT code, r²SCAN DFPT Γ-point phonons, permittivity and Born charges with their ground state (8 atoms, 147 k-points, 9×9×9 k-mesh for the density and further k-points of its own for the field's response): 51 s on 16 vCPUs (AMD EPYC).", "pydefect, finite-size charge corrections, 21 runs: 2 to 4 s each on 4 vCPUs, summing to 57 s.", "Its runs, timed or not, include those on the perfect crystal, and the semilocal search for the defect's structures."]}}